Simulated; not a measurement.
{"formula": "LaFeSn3", "space_group": "I4mm", "property": "orbital make-up of the electronic states", "method": {"name": "r²SCAN, with Löwdin's projections of the states", "program": "our DFT code", "known_error": "In our tests on 61 crystals, our DFT code and VASP agreed within 0.05 eV on a centre and 1 point on a share nine times in ten, but another choice of orbitals often changes a share by 10 to 60% of itself, and typically moves a centre by 0.1 eV, or by 0.3 for an early metal's d and 0.7 for a metal's p."}, "notes": ["Our DFT code projects the states on free atoms' orbitals, made orthogonal by Löwdin's method, and our own script averages over energy, so counts and shares are approximate.", "A shell's centre is the mean energy of the middle 80% of its filled states, over all its element's atoms, and its marks are the means around their 10% and 90% points. Its count includes its share of the bonds, so a formally empty shell has one too.", "Energies are from the Fermi level, and states are counted down to −12 eV, or −17 for La 5d, Sn 5s and Sn 5p. A shell may have gaps between its marks, so its centre is a mean and needn't be a level. Weight in a distant band can pull a mark far out, and the centre too.", "Densities of states are of both spins, and are converged to about 5%, except beside narrow peaks and in dips. Those at the Fermi level are averaged over about 0.1 eV, so beside a steep edge they take in its tail.", "The rest of the states lies in shells that aren't named, such as most elements' outer s, or in no orbital, as between the atoms. Most metals' empty p shells aren't projected on, so their neighbours' counts and shares take in part of that weight.", "The d shell of La is wide enough to take in part of the neighbours' states, so its weight in the filled states and at the Fermi level can be too high.", "The f shell of La is empty in the free atom, so its count is mixed in from other states, and its weight in the filled states and at the Fermi level depends much on the projection.", "These states are calculated without spin–orbit coupling, which would split Sn 5p.", "The remaining notes are on the crystal's structure and ground state.", "r²SCAN puts the magnetic metals Cr, Fe and Co too low in energy beside many of their compounds, so one that has been made can seem unstable, most of all where that element is among its competing phases. r²SCAN puts grey tin, the reference for Sn, about 0.1 eV per atom too far below white tin, the metal (against the real difference in Mehl et al., arXiv:2010.07168). So a metal's formation energy can be about 0.1 eV too high for each Sn atom, as our fit to measured intermetallics also finds, with a wide scatter. That changes its energy above the hull only where elemental Sn is a competing phase.", "r²SCAN can give a metal moments that are too large, or that the real one lacks, and can choose the wrong order."], "structure": {"cell": {"a": 4.804, "c": 10.773}, "sites": [["La", "2a", 0, 0, 0], ["Fe", "2a", 0, 0, 0.3125], ["Sn", "2a", 0, 0, 0.5441], ["Sn", "4b", 0, 0.5, 0.2343]], "relaxed_in": "r²SCAN", "starting_structure": "a calculated one from the Alexandria database"}, "values": {"filled_shells": {"La 5d": {"electrons_per_atom": 2.2, "centre_eV": -2.42, "lower_mark_eV": -7.3, "upper_mark_eV": -0.5}, "La 4f": {"electrons_per_atom": 0.2, "centre_eV": -1.21, "lower_mark_eV": -4.4, "upper_mark_eV": -0.2}, "Fe 3d": {"electrons_per_atom": 6.9, "centre_eV": -2.17, "lower_mark_eV": -3.5, "upper_mark_eV": -0.6}, "Sn 5s": {"electrons_per_atom": 1.5, "centre_eV": -7.29, "lower_mark_eV": -9.7, "upper_mark_eV": -3.1}, "Sn 5p": {"electrons_per_atom": 2.7, "centre_eV": -2.78, "lower_mark_eV": -6.7, "upper_mark_eV": -0.7}}, "states_at_the_fermi_level_per_eV_per_atom": 0.46, "mean_states_per_eV_per_atom_in_ranges_from_the_fermi_level": {"−1.5 to 0 eV": 0.74, "−0.3 to 0 eV": 0.61, "0 to 0.3 eV": 0.29, "0 to 1.5 eV": 0.62}, "shares_at_the_fermi_level_percent": {"Sn 5p": 34, "Fe 3d": 33, "La 5d": 16, "Sn 5s": 7, "La 4f": 5, "the rest": 5}, "states_at_the_fermi_level_per_eV_per_atom_of_its_element": {"La 5d": 0.36, "La 4f": 0.11, "Fe 3d": 0.76, "Sn 5s": 0.052, "Sn 5p": 0.26}}, "ground_state": {"method": "r²SCAN", "program": "our DFT code", "energy_above_hull_meV_per_atom": 124, "magnetic_order": "ferromagnetic"}, "notes_on_the_results": {"notes": ["Within 1.5 eV of the Fermi level the density of states, per eV and atom and averaged over about 0.1 eV, is highest (1.36) at −0.90 eV. It stays above half of that from −1.13 to −0.68 eV. Within 1.5 eV of the Fermi level it is lowest (0.23) at +0.25 eV."]}, "run_times": {"this_property": ["Our DFT code, r²SCAN single point with density of states (5 atoms, 8×8×8 k-mesh, 15×15×15 k-mesh for the density of states, spin-polarised): 62 s on 16 vCPUs (Intel Xeon)."]}}